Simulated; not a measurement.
{"formula": "Hf2WPd", "space_group": "P4/mmm", "property": "relaxed structure and formation energy", "method": {"name": "r²SCAN", "program": "dft", "known_error": "On alloys and other crystals with few anions or none in our tests, it missed measured formation enthalpies by 0.05 eV per atom and volumes by 1.5% on average. Its competing phases and elements may have used any of our builds. Put on one zero, their energies agreed within 0.13 meV per atom in nine of ten, but about one magnetic run in fifty ended in another state."}, "notes": ["A learned potential took the relaxation's first steps, and DFT finished it. No distortion of lower symmetry was looked for, except any that an order of spins or orbitals brings, so the crystal may be unstable against one.", "The values with spin–orbit coupling rest on a further run, with no atom moved. All the others leave it out.", "The hull is built from a list of measured and predicted phases of these elements, in the same method. Most of those were relaxed by a learned potential and then loosely by DFT, which in a few left the potential's cell as it was.", "In our tests the cohesive energies of 22 transition metals missed by 0.4 eV per atom on average, and a compound carries its elements' errors in proportion.", "The states at the Fermi level are averaged over about 0.1 eV.", "The formation energy is relative to hcp Hf, bcc W and fcc Pd (ferromagnetic in r²SCAN, unlike the real metal; the moments lower that metal by about 10 meV per Pd atom).", "Our list of phases has no other structure of this formula, so none was compared."], "values": {"formation_energy_eV_per_atom": -0.352, "energy_above_hull_meV_per_atom": 74, "cohesive_energy_eV_per_atom": 6.55, "band_gap_eV": 0.0, "states_at_fermi_level_per_eV_per_atom": 0.62, "unenhanced_sommerfeld_coefficient_mJ_per_K2_per_mol_of_atoms": 1.46, "density_g_per_cm3": 14.81, "volume_Å3_per_atom": 18.15, "magnetic_order": "none", "formation_energy_with_spin_orbit_eV_per_atom": -0.344, "band_gap_with_spin_orbit_eV": 0.0, "states_at_fermi_level_with_spin_orbit_per_eV_per_atom": 0.63, "dimensions_of_bonding": 3, "is_polar": false, "nearest_neighbours_Å": {"Hf–W": 2.84, "Hf–Pd": 2.9}, "neighbours": {"Hf": "4 W at 2.84 Å, 4 Pd at 2.90 Å and 6 Hf (1 at 3.20, 4 at 3.32 and 1 at 3.40 Å)", "W": "8 Hf at 2.84 Å, 2 Pd at 3.30 Å and 4 W at 3.32 Å", "Pd": "8 Hf at 2.90 Å, 2 W at 3.30 Å and 4 Pd at 3.32 Å"}, "lowest_mixture_of_other_formulas": [{"formula": "Hf2Pd", "space_group": "I4/mmm", "share_of_atoms": 0.375, "formation_energy_eV_per_atom": -0.514, "structure_is_from": "the Materials Project"}, {"formula": "HfW2", "space_group": "Fd-3m", "share_of_atoms": 0.375, "formation_energy_eV_per_atom": -0.166, "structure_is_from": "the Materials Project"}, {"formula": "HfPd", "space_group": "Cmcm", "share_of_atoms": 0.25, "formation_energy_eV_per_atom": -0.684, "structure_is_from": "the Materials Project"}], "energy_above_that_mixture_meV_per_atom": 74}, "structure": {"cell": {"a": 3.316, "c": 6.6}, "sites": [["Hf", "2g", 0, 0, 0.2424], ["W", "1c", 0.5, 0.5, 0], ["Pd", "1d", 0.5, 0.5, 0.5]], "relaxed_in": "r²SCAN", "before_relaxation": {"source": "a calculated one from the Alexandria database", "space_group": "P4/mmm", "cell": {"a": 3.323, "c": 6.671}, "sites": [["Hf", "2g", 0, 0, 0.2411], ["W", "1c", 0.5, 0.5, 0], ["Pd", "1d", 0.5, 0.5, 0.5]]}}, "notes_on_the_results": {"notes": ["No lower state came from starting with parallel or opposed spins."]}, "run_times": {"relaxation_and_ground_state": ["The learned potential PET-MAD, first guess at the structure, which DFT may not use (4 atoms): 10 s on 4 vCPUs (AMD EPYC).", "r²SCAN single point, 11 runs: from 7 s (4 atoms, 432 k-points, light settings) to 25 s (8 atoms, 256 k-points, spin-polarised, light settings) on 4 vCPUs (AMD EPYC), summing to 2.3 min.", "r²SCAN relaxation (4 atoms, 512 k-points, 4 steps): 14 s on 4 vCPUs (AMD EPYC).", "r²SCAN relaxation (4 atoms, 2,744 k-points, 5 steps): 13 s on 16 vCPUs (AMD EPYC).", "r²SCAN single point with band energies (4 atoms, 576 k-points, bands at 269 k-points): 16 s on 4 vCPUs (AMD EPYC).", "r²SCAN single point with density of states (4 atoms, 1,728 k-points): 23 s on 4 vCPUs (AMD EPYC).", "r²SCAN+SOC single point with density of states (4 atoms, 1,728 k-points): 17 s on 16 vCPUs (AMD EPYC).", "Together these used 21 vCPU-minutes."]}}